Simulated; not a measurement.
{"formula": "YNiP", "space_group": "P6_3/mmc", "property": "band gap", "method": {"name": "HSE06, without phonons or spin–orbit coupling", "program": "dft", "known_error": "In our tests HSE06 closed several narrow gaps, of up to 0.3 eV, and an optical one of 0.75 eV. A zero can also be false where the real crystal has a lower symmetry."}, "notes": ["The remaining notes are on the crystal's structure and ground state.", "A crystal with this formula and space group has been made, but this one began from another, predicted structure, and needn't have the same arrangement of atoms."], "values": {"band_gap_eV": 0.0}, "structure": {"cell": {"a": 3.862, "c": 7.81}, "sites": [["Y", "2a", 0, 0, 0], ["Ni", "2c", "1/3", "2/3", 0.25], ["P", "2d", "1/3", "2/3", 0.75]], "relaxed_in": "r²SCAN", "starting_structure": "a calculated one from the Alexandria database"}, "ground_state": {"method": "r²SCAN", "program": "dft", "energy_above_hull_meV_per_atom": 0, "band_gap_eV": 0.0, "magnetic_order": "none"}, "run_times": {"this_property": ["HSE06 single point with band energies (6 atoms, 196 k-points, bands at 3 k-points): 21 s on 16 vCPUs (AMD EPYC)."]}}